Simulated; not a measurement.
{"formula": "Ni3P", "space_group": "I-4", "property": "relaxed structure and ground state", "method": {"name": "rev-vdW-DF2", "program": "VASP 6.6.1", "in_general": "The crystal is relaxed with density functional theory in VASP, a plane-wave PAW code, using rev-vdW-DF2, a nonlocal van der Waals functional, with spin. DFT starts from a learned potential's guess (PET-MAD or PET-OMat) where that lies near the starting structure, and from the starting structure too where the guess goes far. A few collinear magnetic orders are tried wherever a moment survives, and the relaxation keeps the starting symmetry unless such an order lowers it. All this is at 0 K, for perfectly ordered crystals, without zero-point energy, spin–orbit coupling or a Hubbard U. VASP gives the energies, forces and stresses, and our own optimiser moves the atoms and the cell, with the stress corrected for the finite cutoff."}, "structure": {"cell": {"a": 8.925, "c": 4.355}, "sites": [["Ni", "8g", 0.0327, 0.1346, 0.2264], ["Ni", "8g", 0.0767, 0.6118, 0.0094], ["Ni", "8g", 0.1684, 0.7205, 0.4949], ["P", "8g", 0.0482, 0.2149, 0.7304]], "relaxed_in": "rev-vdW-DF2", "starting_structure": "a measured one from the Crystallography Open Database", "before_relaxation": {"space_group": "I-4", "cell": {"a": 8.95, "c": 4.385}, "sites": [["Ni", "8g", 0.031, 0.1349, 0.222], ["Ni", "8g", 0.0783, 0.6132, 0.002], ["Ni", "8g", 0.1677, 0.7201, 0.5], ["P", "8g", 0.0458, 0.2131, 0.73]]}}, "values": {"volume_Å3_per_atom": 10.84, "density_g_per_cm3": 7.93, "formation_energy_eV_per_atom": -0.443, "band_gap_eV": 0.0, "magnetic_order": "none"}, "measured": ["Measured at an unlisted temperature: a = 8.950 Å and c = 4.385 Å (Skála and Drábek, Mineralogical Magazine, 2003; COD 9011823). The relaxed volume is 1.2% smaller. In the measured cell, the relaxed fractional coordinates put every atom within 0.04 Å of its measured place."], "notes_on_the_results": {"notes": ["Relaxed Ni₃P: space group I-4, 16 atoms in the primitive cell, 10.84 Å³ per atom, 7.93 g/cm³", "Neighbours: Ni1 has 4 P (1 at 2.28, 2 at 2.31 and 1 at 2.35 Å) and 7 Ni at 2.47 to 2.64 Å. Ni2 has 2 P at 2.21 and 2.26 Å and 12 Ni at 2.42 to 2.91 Å. Ni3 has 3 P (1 at 2.21, 1 at 2.26 and 1 at 2.32 Å) and 10 Ni at 2.47 to 2.81 Å. P has 9 Ni at 2.21 to 2.35 Å.", "Formation energy: −0.443 eV per atom, from ferromagnetic fcc Ni (space group Fm-3m) and black P (space group Cmce; measured enthalpies start from red P or else from white P, which lies higher).", "Magnetism: no moments. No lower state came from starting with parallel or opposed spins.", "Band gap (rev-vdW-DF2): none, so it is a metal. The density of states at the Fermi level, averaged over about 0.1 eV, is 0.57 per eV per atom."]}, "run_times": {"this_calculation": ["VASP, rev-vdW-DF2 single point, 12 runs: from 59 s (16 atoms, 24 k-points, spin-polarised, light settings) to 28 min (32 atoms, 96 k-points, spin-polarised, light settings) on 32 vCPUs, summing to 76 min.", "The learned potential PET-OMat, finite-difference Hessian to precondition DFT's relaxation (16 atoms): 9 s on 4 vCPUs (AMD EPYC).", "VASP, rev-vdW-DF2 relaxation (16 atoms, 160 k-points, 3 steps): 5.8 min on 32 vCPUs (Intel Xeon).", "VASP, rev-vdW-DF2 single point with band energies (16 atoms, 320 k-points, bands at 101 k-points): 6.6 min on 32 vCPUs (Intel Xeon).", "Together these used 47 vCPU-hours."]}}